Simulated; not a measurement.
{"formula": "MgNi3Zn2", "space_group": "P4/mmm", "property": "optical response and colour of a metal", "method": {"name": "r²SCAN", "program": "dft", "known_error": "In our tests on 21 metals, its reflectance near 633 nm missed the measured one by 4 percentage points in the median, but by 19 to 28 in copper, TiN and AuAl₂, and in an earlier test by 38 in VN."}, "notes": ["The spectrum is that of independent particles, without local fields or spin–orbit coupling. The free electrons' damping isn't calculated, but taken as 0.1 eV. The transitions between bands are smeared by 0.1 eV, and their lifetimes, which would smooth peaks and dips, are left out.", "A reflectance is a flat surface's at normal incidence, and the colour is that of its mirror reflection in daylight. They and ε are means over polarisations. The film is free-standing and has that mean ε, and the sunlight is AM1.5G. The sphere is far smaller than the wavelength, and a value for a range is a mean over photon energy. The dip is the lowest clear local minimum from 390 to 750 nm, and its place is only rough.", "The lowest plasmon is taken as the first energy at which ε₁ rises through zero with an ε₂ under 2, or under 5 if that zero is sharp. The strongest peak of energy loss can lie far higher. Over 8 eV ε₁ often grazes zero, so the plasmon can be many eV wide, and another zero could have counted. Its energy hasn't been tested against measurement."], "structure": {"cell": {"a": 2.788, "c": 9.463}, "sites": [["Mg", "1a", 0, 0, 0], ["Ni", "1d", 0.5, 0.5, 0.5], ["Ni", "2h", 0.5, 0.5, 0.187], ["Zn", "2g", 0, 0, 0.341]], "relaxed_in": "r²SCAN", "starting_structure": "a calculated one from the Alexandria database"}, "values": {"unscreened_plasma_energy_of_free_electrons_eV": 5.73, "least_unscreened_plasma_energy_over_polarisations_eV": 5.35, "polarisation_of_plasmon_and_onset": "along c", "lowest_plasmon_eV": 14.88, "interband_onset_eV": null, "reflectance_percent": {"450 nm": 41, "550 nm": 57, "633 nm": 63, "650 nm": 64}, "permittivity_at_633_nm": {"ε1": -8.5, "ε2": 14}, "dip_in_reflectance": {"wavelength_nm": 410, "reflectance_percent": 31}, "interband_ε2": {"0.5 eV": 26, "0.75 eV": 37, "1 eV": 32, "1.25 eV": 25, "1.5 eV": 21, "2 eV": 13, "3 eV": 6.6, "5 eV": 6.2}, "plasmonic_quality_−ε1/ε2_at_633_nm": 0.62, "colour_CIELAB": {"L*": 80, "a*": -2, "b*": 16, "C*": 16}, "sunlight_absorbed_by_an_opaque_piece_percent": 38, "daylight_through_a_10_nm_film_percent": 36, "width_of_hyperbolic_range_eV": 0.0, "absorption_of_a_small_sphere_in_water_um2_per_um3": {"400 to 700 nm": 25, "700 to 1350 nm": 5.1}, "mean_interband_ε2_from_800_to_2500_nm": 29}, "ground_state": {"method": "r²SCAN", "program": "dft", "energy_above_hull_meV_per_atom": 36, "magnetic_order": "none"}, "notes_on_the_results": {"notes": ["The free electrons' plasma energy is 5.73 eV (5.4 across c and 6.4 along c). The plasmon is given for light polarised along c, where the crystal conducts best. That polarisation's ε₁ first rises through zero at 2.96 eV, but with an ε₂ of 6.9 that is too damped to count as a plasmon. The lowest zero that is sharp, or has little loss, is the plasmon at 14.88 eV.", "Up to 8 eV, the mean ε₂ of the transitions between bands has local peaks of 40 at 0.8 eV and 15 at 3.9 eV. For light polarised along c, the ε₂ of the transitions between bands is already over 1 at 0.3 eV, the lowest energy that is looked at, so no onset is given. A clear window, in which it stays under 1 just above the plasmon, is looked for only where the plasmon lies under 5 eV.", "At 633 nm, depending on the polarisation, it reflects 61% across c and 67% along c, a contrast of 6 points.", "Between 0.5 and 5 eV, a small sphere of it in water absorbs with its most prominent peak at 2.77 eV, where its cross-section for each volume is 37 μm² per μm³ and ε is −2.7 + 7.3i for the polarisation that absorbs most. By 5 eV that cross-section has risen further, to 86. The sphere's plasmon needs ε₁ near −3.5 and a small ε₂.", "From 3.50 eV to 3.99 eV, ε₁ is negative for one polarisation and positive for another, and that is the widest of several such stretches. But to count as hyperbolic it has to be larger in size than ε₂ in both, and no such range is 0.05 eV wide. Within that stretch it comes nearest at 3.70 eV, where ε is 4.5 + 13i across c and −4.5 + 13i along c."]}, "run_times": {"this_property": ["r²SCAN single point with independent-particle optics (6 atoms, 768 k-points, 192-point k-mesh for the optics, 86 bands, k·p interpolation between the k-points): 60 s on 4 vCPUs (AMD EPYC)."]}}